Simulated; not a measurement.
{"formula": "Gd2Sc2BI5", "space_group": "C2/m", "property": "refractive index and optical absorption", "method": {"name": "r²SCAN+rVV10 by independent particles, moved to HSE06's gap, without excitons, local fields, phonons or spin–orbit coupling", "program": "dft", "known_error": "We have no test on magnets, and in our tests on 54 other crystals with direct gaps over 1.2 eV, it missed the refractive index measured below the gap by 3% on average."}, "notes": ["The remaining notes are on the crystal's structure and ground state.", "r²SCAN+rVV10 can choose the wrong magnetic order, or give one to a crystal that really has none."], "caution": "Some of these results are doubtful; see the notes after them.", "values": {"refractive_index_at_long_wavelengths": 3.84, "electronic_permittivity": 14.7, "refractive_index_at_589_nm": 2.41, "refractive_index_at_589_nm_by_polarisation": {"along b": 1.77, "nearly perpendicular to the bc plane": 2.72, "at 6° from c": 2.68}, "birefringence_at_long_wavelengths": 2.238, "birefringence_at_589_nm": 0.958, "abbe_number": null, "onset_of_direct_absorption_at_1_per_μm_eV": 0.46, "onset_above_band_gap_eV": 0.17, "onset_of_direct_absorption_at_10_per_μm_eV": 0.64, "direct_absorption_at_589_nm_per_μm": 19, "efficiency_of_an_ideal_solar_cell_0.5_μm_thick_by_direct_absorption_percent": 4.6}, "structure": {"cell": {"a": 18.728, "b": 3.982, "c": 8.542, "beta": 103.11}, "sites": [["Gd", "4i", 0.5005, 0, 0.2006], ["Sc", "4i", 0.1282, 0, 0.064], ["B", "2a", 0, 0, 0], ["I", "2c", 0, 0, 0.5], ["I", "4i", 0.3298, 0, 0.1596], ["I", "4i", 0.3297, 0, 0.6739]], "relaxed_in": "r²SCAN+rVV10", "starting_structure": "a calculated one from the Open Quantum Materials Database"}, "ground_state": {"method": "r²SCAN+rVV10", "program": "dft", "energy_above_hull_meV_per_atom": 37, "magnetic_order": "antiferromagnetic"}, "notes_on_the_results": {"notes": ["Every transition is moved up by 0.13 eV, which makes the least direct gap 0.41 eV, as in HSE06. The band gap in HSE06 is 0.29 eV, and without phonons nothing is absorbed between the two.", "The transition across r²SCAN+rVV10's least direct gap is forbidden or nearly so: its Kane energy 2|p|²/m is under 0.01 eV. No transition at that point up to 3.0 eV higher has a mean Kane energy of 1 eV.", "Some polarisation reaches 1 per μm at 0.46 eV, and at 0.57 eV all of them do, a spread of 0.11 eV. The first polarisation lies nearly perpendicular to the ac plane and the last at 6° from c, 85° apart.", "Up to 7 eV, the mean ε₂, smoothed by 0.1 eV, has peaks of 19 at 0.7 eV, 4.1 at 1.6 eV and 3.5 at 3.7 eV.", "Light of 589 nm lies above the direct gap, so the index there is the real part of a complex one, which we haven't tested and which can change fast with the wavelength. The mean index doesn't rise from 656 nm to 486, where it is 2.51 and 2.27, so it has no Abbe number.", "Sunlight (AM1.5G) offers 69.0 mA/cm² above the band gap of 0.29 eV, of which a film 500 nm thick on a mirror, with no reflection at its front, absorbs 66.8 by direct transitions. With only the radiative loss of a perfect absorber with that gap, a film's efficiency would be 4.6%.", "In a magnet one shift for all transitions is crude, and those within an ion's own shell, which colour many such crystals, are missing. Its magnetic order, with its orbitals, has less symmetry than the given structure, and so adds to any difference between polarisations. Domains, or warmth, would average that part out. Local fields would lower the index and the absorption most for light polarised perpendicular to its layers. In our tests on four layered semiconductors, that index less the one within the layers was 0.2 to 0.6 too high, so a large birefringence may be half the real one, and a small one many times too small or of the wrong sign. If p, d or f levels of I form a band edge, spin–orbit coupling mixes them, which can brighten a weak or forbidden transition, though not one that parity forbids, and can shrink the spread between polarisations. r²SCAN+rVV10 misplaces the f levels of Gd, so the transitions from or to them are unreliable.", "Where absorption is strong near so narrow a direct gap, a small error in that gap changes the index greatly, even at long wavelengths. So the index, the permittivity and any birefringence may be far off.", "The onsets share the error of HSE06's gap. In our tests on 27 semiconductors to which it gave under 1 eV, HSE06 missed the measured gap by 0.2 eV on average.", "The remaining notes are on the crystal's structure and ground state.", "In its magnetic order, a distortion shifts atoms by up to 0.03 Å, which is averaged out in the structure that is given.", "The ground state's band edges weren't searched for again with spin–orbit coupling, so its gap with that may be too wide.", "In r²SCAN+rVV10, a gap as narrow as this crystal's is often half the real one, or less."]}, "run_times": {"this_property": ["HSE06 single point with band energies, 3 runs (40 atoms, 4 k-points, spin-polarised): from 2.1 min (bands at 3 k-points) to 8.7 min (bands at 14 k-points) on 32 vCPUs, summing to 13 min.", "PBEsol+U single point, 2 runs (40 atoms, 4 k-points, spin-polarised): 53 to 70 s each on 4 vCPUs (Intel Xeon).", "PBEsol+U search for the lowest filling of the orbitals (40 atoms, 4 k-points, spin-polarised, light settings): 8.1 min on 4 vCPUs (AMD EPYC).", "r²SCAN+rVV10 single point with independent-particle optics (40 atoms, 120 k-points, 643 bands, k·p interpolation between the k-points, spin-polarised): 27 min on 32 vCPUs (Intel Xeon).", "r²SCAN+rVV10 single point with independent-particle optics (40 atoms, 120 k-points, 1 k-point for the optics, 188 empty bands, spin-polarised): 33 min on 32 vCPUs (Intel Xeon).", "Together these used 40 vCPU-hours."]}}